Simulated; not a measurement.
{"material": "A monolayer of GeS, of SnS's type, at −2% strain along y (with x held)", "series": ["A monolayer of GeS: the strain along y (with x held) changes"], "method": "Plane-wave PAW DFT in VASP, with static nuclei and a dipole correction, for a free-standing layer. It's relaxed in r²SCAN+rVV10 at 600 eV and 10×10 k-points, and everything is relaxed again in each of r²SCAN, PBEsol and LDA. The strain is from each method's own relaxed lattice (positive is tensile), and is held. No larger cell was tried, so an antipolar or other form could lie lower. HSE06 gives single points on the r²SCAN+rVV10 structures, at 350 eV and 8×8 k-points. Levels are generalised Kohn–Sham ones, on the mesh and the lines of symmetry, or for HSE06 on its mesh and at the main method's edges and valleys. Spin–orbit coupling is left out unless it's named, and starts with spin were tried in r²SCAN+rVV10. The layer's type of structure is assumed, and it may never have been made in that form. The polar form is tested by shaking it and relaxing it again without symmetry, in one cell. A reversal is the same in every cell, on the polar form's lattice. Its path is a climbing-image elastic band without symmetry, by way of the lowest of several forms that lie midway between the polarities. Any other of those that lies under that band's top gets a band too, and the lowest top, to within 1%, is the barrier. It's tested for a lower way beside it, by its curvatures or, if it's a midway form, by a shake. HSE06's barrier is only the highest of its energies at the summits and wells of r²SCAN+rVV10's path, and not its own saddle's. Real layers switch by nuclei and moving walls, so the barrier gives no coercive field or Curie temperature. The FFT grids are set by hand, so that compared runs share them, and VASP warns wherever one is under its accurate size.", "definitions": "The layer has two puckered planes, in a rectangular cell of 4 atoms. Its polar shift is the metals' along x (armchair), against the chalcogens that they face across the layer. The polarisation is the dipole per area, from Berry phases on the straight way from no shift, and the effective charge is a metal's share of that dipole over the shift. The barrier is the top of the path over the polar form, with that form's lattice held.", "known_errors": ["Against measurements, r²SCAN+rVV10's mean absolute error, as a share of their mean, is 0.4% for lattice constants (16 values; 8% in changes between like cases, with 15 of 16 the right way; mark met); 21% for polar displacements in the types of NbOI₂ and CuInP₂S₆ (8 values, mostly too low; 33% in changes between like cases, with 5 of 5 the right way; mark missed); 5% for the metals' pairing in NbOI₂'s type (3 values, mostly too high; 16% in changes between like cases, with 3 of 3 the right way; mark met); and it's right on whether one cell is polar, antipolar or centred for 17 of 17 compounds (mark met). The marks are our own, and were set beforehand. Nearly all those measurements are of bulk crystals, and some at room temperature. They don't include the lattices of SnS, SnSe, GeS or GeSe, on which the methods differ far more.", "Polarisations and barriers weren't checked against measurements. In an early sample of these monolayers, r²SCAN+rVV10's barriers differ from the RPA's by 4.6% (4 cases, mostly above, and 8% at worst). A barrier depends steeply on the lattice. Repeats with other shakes and four times the search found no lower form, and moved the relaxed barriers by up to 0.2 meV a cell in SnS, GeSe and In₂Se₃, and 2.5 meV (0.9%) in CuInP₂S₆.", "In an early sample, Quantum ESPRESSO differs from VASP by 0.1% (2 cases, mostly below, and 0.8% at worst) in the polarisation, and 3.0% (2 cases, and 47% at worst) in the barrier. Each such percentage is the sum of the differences' sizes over the sum of the values'. A later case can differ by more than the sample's worst.", "Band edges and gaps weren't checked against measurements. These methods' gaps, HSE06's included, are usually under a free layer's quasiparticle gap."], "doubts": ["Some of these results are doubtful; see the notes after them."], "verdict": {"r²SCAN+rVV10": "The polar form is a local minimum.", "r²SCAN": "The polar form is a local minimum.", "PBEsol": "The polar form is a local minimum.", "LDA": "The polar form is a local minimum.", "methods_agree_on_whether_it_has_a_stable_polar_form": "yes"}, "form_relaxed_from_a_polar_start": {"r²SCAN+rVV10": {"lattice_A": [4.596, 3.464], "thickness_A": 2.62, "polar_shift_A": 0.679}, "r²SCAN": {"lattice_A": [4.69, 3.465], "thickness_A": 2.62, "polar_shift_A": 0.729}, "PBEsol": {"lattice_A": [4.031, 3.661], "thickness_A": 2.44, "polar_shift_A": 0.339}, "LDA": {"lattice_A": [3.965, 3.641], "thickness_A": 2.42, "polar_shift_A": 0.312}, "r²SCAN+rVV10_bonds_A": ["Ge: 2 S at 2.39, 1 S at 2.41, 2 S at 3.46"], "tension_along_x_and_y_N_per_m": {"r²SCAN+rVV10": [-0.41, -1.17], "r²SCAN": [-0.34, -1.13], "PBEsol": [-0.61, -1.17], "LDA": [-0.68, -1.27]}, "polarisation_pC_per_m": {"r²SCAN+rVV10": 568.0, "r²SCAN": 577.0, "PBEsol": 383.0, "LDA": 376.0, "HSE06": 566.0}, "effective_charge_e": {"r²SCAN+rVV10": 4.2, "r²SCAN": 4.0, "PBEsol": 5.2, "LDA": 5.4, "HSE06": 4.1}, "gap_eV": {"r²SCAN+rVV10": 1.862, "r²SCAN": 1.952, "PBEsol": 1.002, "PBEsol with spin–orbit coupling": 0.968, "LDA": 0.915, "HSE06": 2.327}, "valence_and_conduction_edges_against_the_vacuum_above_eV": {"r²SCAN+rVV10": [-5.326, -3.465], "r²SCAN": [-5.358, -3.406], "PBEsol": [-4.421, -3.419], "PBEsol with spin–orbit coupling": [-4.421, -3.453], "LDA": [-4.488, -3.572], "HSE06": [-5.546, -3.219]}, "their_places": {"r²SCAN+rVV10": ["Γ", "Γ"], "PBEsol with spin–orbit coupling": ["0.80 of the way from Γ to X", "0.80 of the way from Γ to Y"], "HSE06": ["Γ", "0.78 of the way from Γ to Y"]}}, "other_forms'_energies_on_that_lattice_meV_per_cell": {"with no polar shift": {"r²SCAN+rVV10": 898.5, "r²SCAN": 1038.42, "PBEsol": 101.8, "LDA": 82.97, "HSE06": 852.67}, "with the shift turned along y": {"r²SCAN+rVV10": 886.96, "r²SCAN": 1015.19, "PBEsol": 100.94, "LDA": 81.93}, "with the cell's two metals shifted opposite ways": {"r²SCAN+rVV10": 261.48, "r²SCAN": 263.1, "PBEsol": 96.47, "LDA": 82.98}, "relaxed from a start with the two planes slid opposite ways, and the metals close together between the chalcogens": {"r²SCAN+rVV10": 86.23, "r²SCAN": 109.29, "PBEsol": 52.29, "LDA": 97.35}}, "reversal_with_the_lattice_held": {"barrier_meV_per_cell": {"r²SCAN+rVV10": 622.98, "r²SCAN": 706.36, "PBEsol": 96.47, "LDA": 81.93, "HSE06": 594.04}, "methods_agree_that_the_top_is_above_the_polar_form": "yes", "route": {"r²SCAN+rVV10": "By the form with the cell's two metals shifted opposite ways, with a top on each side of that.", "r²SCAN": "By the form with the cell's two metals shifted opposite ways, with a top on each side of that.", "PBEsol": "By the form with the cell's two metals shifted opposite ways, which is its top to within 0.5 meV.", "LDA": "By the form with the shift turned along y, which is its top to within 0.5 meV."}, "r²SCAN+rVV10_path": {"note": "The second half is the first one's image.", "distance_over_all_atoms_A": [0.0, 0.21, 0.42, 0.67, 1.1, 1.45], "energy_meV_per_cell": [0.0, 101.9, 399.5, 623.0, 302.9, 261.5], "polar_shift_A": [0.68, 0.58, 0.43, 0.25, 0.02, 0.0], "bonds_at_the_top_A": ["Ge: 1 S at 2.33, 1 S at 2.65, 1 S at 2.77, 1 S at 3.02, 1 S at 3.12", "Ge: 1 S at 2.36, 2 S at 2.45, 2 S at 3.35"], "largest_force_left_at_the_top_eV_per_A": 0.017}}, "r²SCAN+rVV10_structure_relaxed_from_a_polar_start": {"cell_A": [[4.596, 0.0, 0.0], [0.0, 3.4642, 0.0], [0.0, 0.0, 17.0]], "fractional_positions": {"Ge": "0.1193 0.0000 0.5770; 0.6193 0.5000 0.4230", "S": "0.4716 0.5000 0.5591; 0.9716 0.0000 0.4409"}}, "notes_on_the_results": {"doubts": ["In r²SCAN+rVV10 the gap closes with no polar shift or at the top, so those energies depend more on the k-mesh.", "In LDA the form with slid planes has little or no gap, so its energy depends more on the k-mesh."]}, "run_times": ["r²SCAN+rVV10 relaxation in VASP (4 atoms): 582 s on 32 vCPUs (AMD EPYC).", "r²SCAN+rVV10 relaxation in VASP, 8 runs (4 atoms): 236 to 964 s each on 16 vCPUs (AMD EPYC, Intel Xeon).", "r²SCAN+rVV10 single point and bands in VASP (4 atoms): 129 s on 32 vCPUs (AMD EPYC).", "r²SCAN+rVV10 elastic band in VASP, 2 runs (4 atoms): 968 to 2,122 s each on 32 vCPUs (AMD EPYC).", "r²SCAN+rVV10 Berry phases in VASP (4 atoms): 468 s on 32 vCPUs (AMD EPYC).", "r²SCAN relaxation in VASP, 8 runs (4 atoms): 167 to 885 s each on 16 vCPUs (AMD EPYC, Intel Xeon).", "r²SCAN single point and bands in VASP (4 atoms): 153 s on 32 vCPUs (AMD EPYC).", "r²SCAN elastic band in VASP, 2 runs (4 atoms): 1,604 to 1,927 s each on 32 vCPUs (AMD EPYC, Intel Xeon).", "r²SCAN Berry phases in VASP (4 atoms): 298 s on 32 vCPUs (Intel Xeon).", "PBEsol relaxation in VASP, 6 runs (4 atoms): 205 to 556 s each on 8 vCPUs (AMD EPYC, Intel Xeon).", "PBEsol single point and bands in VASP (4 atoms): 75 s on 16 vCPUs (AMD EPYC).", "PBEsol single point and bands with spin–orbit coupling in VASP (4 atoms): 409 s on 32 vCPUs (AMD EPYC).", "PBEsol relaxation in VASP, 2 runs (4 atoms): 318 to 332 s each on 16 vCPUs (AMD EPYC, Intel Xeon).", "PBEsol elastic band in VASP (4 atoms): 381 s on 32 vCPUs (AMD EPYC).", "PBEsol Berry phases in VASP (4 atoms): 336 s on 16 vCPUs (AMD EPYC).", "LDA relaxation in VASP, 6 runs (4 atoms): 169 to 382 s each on 8 vCPUs (AMD EPYC, Intel Xeon).", "LDA single point and bands in VASP (4 atoms): 96 s on 16 vCPUs (AMD EPYC).", "LDA relaxation in VASP, 2 runs (4 atoms): 271 to 329 s each on 16 vCPUs (AMD EPYC).", "LDA elastic band in VASP (4 atoms): 419 s on 32 vCPUs (AMD EPYC).", "LDA Berry phases in VASP (4 atoms): 274 s on 16 vCPUs (AMD EPYC).", "HSE06 single point in VASP, 4 runs (4 atoms): 542 to 1,179 s each on 32 vCPUs (AMD EPYC).", "r²SCAN+rVV10 single points with spin in VASP, 2 runs (4 atoms): 480 to 981 s each on 16 vCPUs (AMD EPYC).", "HSE06 Berry phases in VASP (4 atoms): 1,045 s on 16 vCPUs (AMD EPYC)."]}